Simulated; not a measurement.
{"formula": "C11H12N2O4S", "space_group": "P-1", "property": "refractive index and optical absorption", "method": {"name": "r²SCAN+rVV10 by independent particles, moved to HSE06's gap, without excitons, local fields, phonons or spin–orbit coupling", "program": "dft", "known_error": "In our tests on three crystals of molecules or rare-gas atoms the refractive index was 6 to 9% too high, partly because their relaxed cells are denser than the measured ones."}, "notes": ["Local fields, which are strong in a molecule or a molecular ion, would lower the index most along its bonds, and can halve the birefringence, though they hardly changed a carbonate's.", "The onsets rest on HSE06's gap, which is too narrow in such crystals, and leave out excitons, which lower a real edge and so take back much of that error, or reverse it. In our two tests, that gap lay 0.3 and 0.4 eV above the measured edge of absorption.", "Coordinates of k are in the reciprocal axes of the conventional cell.", "The remaining notes are on the crystal's structure and ground state.", "In a crystal of molecules, the gap in r²SCAN+rVV10 was typically 35 to 45% narrower than by G₀W₀ in our tests."], "structure": {"cell": {"a": 8.132, "b": 8.766, "c": 8.872, "alpha": 95.07, "beta": 105.9, "gamma": 113.71}, "sites": [["C", "2i", 0.044, 0.4329, 0.2719], ["C", "2i", 0.075, 0.8243, 0.6273], ["C", "2i", 0.1198, 0.2379, 0.4987], ["C", "2i", 0.1284, 0.1063, 0.8907], ["C", "2i", 0.1716, 0.8401, 0.9202], ["C", "2i", 0.1916, 0.2803, 0.9418], ["C", "2i", 0.2346, 0.4888, 0.4052], ["C", "2i", 0.2315, 0.0236, 0.9681], ["C", "2i", 0.3585, 0.3751, 0.0727], ["C", "2i", 0.3921, 0.1209, 0.1045], ["C", "2i", 0.4591, 0.2951, 0.1558], ["H", "2i", -0.0055, 0.0325, 0.7932], ["H", "2i", 0.0428, 0.5151, 0.6876], ["H", "2i", 0.0672, 0.4781, 0.1654], ["H", "2i", 0.106, 0.1956, 0.6084], ["H", "2i", 0.1541, 0.9627, 0.6607], ["H", "2i", 0.1096, 0.3417, 0.8806], ["H", "2i", 0.1591, 0.7757, 0.5782], ["H", "2i", 0.2094, 0.1909, 0.456], ["H", "2i", 0.3049, 0.6277, 0.4464], ["H", "2i", 0.3277, 0.4497, 0.36], ["H", "2i", 0.4086, 0.5114, 0.1129], ["H", "2i", 0.4135, 0.6328, 0.74], ["O", "2i", 0.2113, 0.4197, 0.5414], ["O", "2i", 0.249, 0.8664, 0.3028], ["O", "2i", 0.4898, 0.7824, 0.2597], ["O", "2i", 0.4918, 0.0431, 0.1918], ["N", "2i", 0.0553, 0.754, 0.7692], ["N", "2i", 0.2261, 0.7536, 0.0219], ["S", "2i", 0.357, 0.8502, 0.2037]], "relaxed_in": "r²SCAN+rVV10", "starting_structure": "a measured one from the Crystallography Open Database"}, "values": {"refractive_index_at_long_wavelengths": 1.75, "electronic_permittivity": 3.07, "refractive_index_at_589_nm": 1.8, "refractive_index_at_589_nm_by_polarisation": {"at 33° from a": 1.59, "at 11° from b": 1.88, "at 49° from c": 1.9}, "birefringence_at_long_wavelengths": 0.262, "birefringence_at_589_nm": 0.306, "abbe_number": 22, "onset_of_direct_absorption_at_1_per_μm_eV": 3.9, "onset_above_band_gap_eV": 0.07, "onset_of_direct_absorption_at_10_per_μm_eV": 4.13, "direct_absorption_at_589_nm_per_μm": 0, "efficiency_of_an_ideal_solar_cell_0.5_μm_thick_by_direct_absorption_percent": 0.1}, "ground_state": {"method": "r²SCAN+rVV10", "program": "dft", "energy_above_hull_meV_per_atom": 262, "magnetic_order": "none"}, "notes_on_the_results": {"notes": ["Every transition is moved up by 0.95 eV, which makes the least direct gap 3.90 eV, as in HSE06. The band gap in HSE06 is 3.84 eV, and without phonons nothing is absorbed between the two.", "The transition across r²SCAN+rVV10's least direct gap, at the zone-boundary point k = (0.5, 0, −0.5), is weak: its Kane energy 2|p|²/m is 0.42 eV, as a mean over polarisations. The first transition at that point whose mean Kane energy is 1 eV or more lies 0.85 eV higher.", "Some polarisation reaches 1 per μm at 3.90 eV, and at 4.31 eV all of them do, a spread of 0.40 eV. The first polarisation lies at 49° from c and the last at 43° from a, 88° apart.", "Up to 11 eV, the mean ε₂, smoothed by 0.1 eV, has peaks of 2.4 at 4.7 eV, 1.9 at 6.4 eV and 1.4 at 7.0 eV.", "The remaining notes are on the crystal's structure and ground state.", "Its volume ends 7% smaller than in the measured structure from which it began. The calculation leaves out thermal and zero-point expansion."]}, "run_times": {"this_property": ["HSE06 single point with band energies (60 atoms, 3×3×3 k-mesh, bands at 8 k-points): 36 s on 32 vCPUs (AMD EPYC).", "r²SCAN+rVV10 single point with independent-particle optics (60 atoms, 36 k-points, 233 bands, k·p interpolation between the k-points): 44 s on 16 vCPUs (AMD EPYC).", "r²SCAN+rVV10 single point with independent-particle optics (60 atoms, 36 k-points, 1 k-point for the optics, 82 empty bands): 31 s on 16 vCPUs (AMD EPYC).", "Together these used 39 vCPU-minutes."]}}